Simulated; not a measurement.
{"formula": "AcAl3(BO3)4", "space_group": "R32", "property": "relaxed structure and formation energy", "method": {"name": "r²SCAN", "program": "dft", "known_error": "On oxides and halides in our tests, it missed measured formation enthalpies by 0.07 eV per atom and volumes by 1% on average."}, "notes": ["A learned potential took the relaxation's first steps, and DFT finished it. No distortion of lower symmetry was looked for, except any that an order of spins or orbitals brings, so the crystal may be unstable against one.", "The values with spin–orbit coupling rest on a further run, with no atom moved. All the others leave it out.", "The hull is built from a list of measured and predicted phases of these elements, in the same method. Most of those were relaxed by a learned potential and then loosely by DFT, which in a few left the potential's cell as it was.", "A label such as B1 counts that element's sites, in the structure's order.", "The formation energy is relative to fcc Al, fcc Ac, α-rhombohedral B and O₂ molecules.", "Our list of phases has no other structure of this formula, so none was compared.", "Actinium has no stable isotope, so this crystal is radioactive.", "The gap in r²SCAN is typically 20 to 30% too narrow, by our tests."], "structure": {"cell": {"a": 9.413, "c": 7.45}, "sites": [["Al", "9d", 0.5568, 0, 0], ["Ac", "3a", 0, 0, 0], ["B", "3b", 0, 0, 0.5], ["B", "9e", 0.4385, 0, 0.5], ["O", "9e", 0.5877, 0, 0.5], ["O", "9e", 0.8515, 0, 0.5], ["O", "18f", 0.0351, 0.2251, 0.1988]], "relaxed_in": "r²SCAN", "before_relaxation": {"source": "a calculated one from the Alexandria database", "space_group": "R32", "cell": {"a": 9.481, "c": 7.531}, "sites": [["Al", "9d", 0.5562, 0, 0], ["Ac", "3a", 0, 0, 0], ["B", "3b", 0, 0, 0.5], ["B", "9e", 0.4391, 0, 0.5], ["O", "9e", 0.5883, 0, 0.5], ["O", "9e", 0.8515, 0, 0.5], ["O", "18f", 0.0343, 0.224, 0.1986]]}}, "values": {"formation_energy_eV_per_atom": -3.048, "energy_above_hull_meV_per_atom": 23, "cohesive_energy_eV_per_atom": 6.71, "band_gap_eV": 6.13, "gap_is_direct": false, "least_direct_gap_eV": 6.35, "density_g_per_cm3": 4.73, "volume_Å3_per_atom": 9.53, "magnetic_order": "none", "formation_energy_with_spin_orbit_eV_per_atom": -3.048, "band_gap_with_spin_orbit_eV": 6.1, "least_direct_gap_with_spin_orbit_eV": 6.34, "dimensions_of_bonding": 3, "is_polar": false, "nearest_neighbours_Å": {"B–O": 1.36, "Al–O": 1.84, "Ac–O": 2.47}, "neighbours": {"Al": "6 O (2 at 1.84, 2 at 1.96 and 2 at 1.98 Å) [AlO₆ octahedron, angles 78 to 95°]", "Ac": "6 O at 2.47 Å [distorted AcO₆ trigonal prism; 6 more O at 3.10 Å]", "B1": "3 O at 1.40 Å", "B2": "3 O (2 at 1.36 and 1 at 1.41 Å)", "O1 and O2": "1 B at 1.40 to 1.41 Å and 2 Al at 1.96 to 1.98 Å", "O3": "1 B at 1.36 Å, 1 Al at 1.84 Å (B–O–Al 140°) and 1 Ac at 2.47 Å"}, "shortest_distances_of_other_pairs_Å": {"Al–Al": 3.06, "Al–Ac": 3.72}, "lowest_mixture_of_other_formulas": [{"formula": "Al8O5(BO4)(BO3)3", "space_group": "C2/m", "share_of_atoms": 0.562, "formation_energy_eV_per_atom": -3.087}, {"formula": "AcB3O6", "space_group": "P2_1/c", "share_of_atoms": 0.375, "formation_energy_eV_per_atom": -3.0, "structure_is_by_analogy": true}, {"formula": "AcBO3", "space_group": "Pnma", "share_of_atoms": 0.062, "formation_energy_eV_per_atom": -3.366, "structure_is_by_analogy": true}], "energy_above_that_mixture_meV_per_atom": 23}, "notes_on_the_results": {"notes": ["Through its 6 O, Al shares edges with 2 Al, and corners with 2 Ac and 6 B. Through its 6 O, Ac shares corners with 6 Al and 6 B. Through its 3 O, B1 shares corners with 6 Al. Through its 3 O, B2 shares corners with 4 Al and 2 Ac.", "The relaxed crystal is itself among the listed phases, one built by analogy with a form of YAl₃B₄O₁₂.", "No moments survive from a start with parallel spins.", "The band gap is indirect, from Γ to a point near k = (0, 0.02, 0.57). The least direct gap lies at a point near k = (0, 0, 0.54). Here k is in the reciprocal axes of the conventional cell."]}, "run_times": {"relaxation_and_ground_state": ["The learned potential PET-MAD, first guess at the structure, which DFT may not use (20 atoms): 12 s on 4 vCPUs (AMD EPYC).", "r²SCAN single point, 3 runs (20 atoms): from 17 s (54 k-points) to 60 s (208 k-points) on 4 vCPUs (Intel Xeon), summing to 2.2 min.", "r²SCAN relaxation (20 atoms, 54 k-points, 6 steps): 80 s on 4 vCPUs (Intel Xeon).", "r²SCAN single point with band energies (20 atoms, 54 k-points, bands at 63 k-points): 33 s on 16 vCPUs (Intel Xeon).", "r²SCAN single point with band energies, 2 runs (20 atoms, 54 k-points): 27 s (bands at 21 k-points) and 37 s (bands at 12 k-points) on 4 vCPUs (Intel Xeon).", "r²SCAN+SOC single point with band energies (20 atoms, 54 k-points, bands at 11 k-points): 43 s on 16 vCPUs (Intel Xeon).", "Together these used 39 vCPU-minutes."]}}